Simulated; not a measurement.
{"formula": "Cu4Sn2S5", "space_group": "R-3m", "property": "electric field gradients and quadrupole couplings", "method": {"name": "r²SCAN", "program": "dft", "known_error": "In our tests on 74 crystals, 83 quadrupole couplings of various elements lay typically 10% from the measured ones, and within 25% four times in five, though small ones can be far off."}, "notes": ["The gradients are for atoms at rest. Vzz is the tensor's principal value of largest size. A coupling is the size of eQVzz/h, for the isotope's tabulated quadrupole moment Q (Stone, IAEA, INDC(NDS)-0833, 2021). A site's number counts its element's sites in the structure's order.", "Spin–orbit coupling is left out, which can move the gradients at and beside Sn. In our tests it moved some heavy elements' by next to nothing, and Bi's in Bi₂Se₃ by over half."], "caution": "Some of these results are doubtful; see the notes after them.", "values": {"sites": {"Cu1": {"Vzz_1e21_V_per_m2": -0.3, "asymmetry": 0.0, "Vzz_axis": "along c (towards a neighbouring S)", "isotope": "63Cu", "quadrupole_coupling_size_MHz": 1.59, "highest_NQR_line_MHz": 0.794}, "Cu2": {"Vzz_1e21_V_per_m2": 1.72, "asymmetry": 0.0, "Vzz_axis": "along c (towards a neighbouring S)", "isotope": "63Cu", "quadrupole_coupling_size_MHz": 9.14, "highest_NQR_line_MHz": 4.57}, "Sn": {"Vzz_1e21_V_per_m2": 0.37, "asymmetry": 0.0}, "S1": {"Vzz_1e21_V_per_m2": 4.93, "asymmetry": 0.0, "isotope": "33S", "quadrupole_coupling_size_MHz": 8.28, "highest_NQR_line_MHz": 4.14}, "S2": {"Vzz_1e21_V_per_m2": 0.76, "asymmetry": 0.0, "isotope": "33S", "quadrupole_coupling_size_MHz": 1.28, "highest_NQR_line_MHz": 0.641}, "S3": {"Vzz_1e21_V_per_m2": 0.78, "asymmetry": 0.0, "isotope": "33S", "quadrupole_coupling_size_MHz": 1.31, "highest_NQR_line_MHz": 0.656}}}, "structure": {"cell": {"a": 3.822, "c": 49.237}, "sites": [["Cu", "6c", 0, 0, 0.0903], ["Cu", "6c", 0, 0, 0.1856], ["Sn", "6c", 0, 0, 0.37], ["S", "3a", 0, 0, 0], ["S", "6c", 0, 0, 0.1359], ["S", "6c", 0, 0, 0.26]], "relaxed_in": "r²SCAN", "starting_structure": "a calculated one from the Alexandria database"}, "ground_state": {"method": "r²SCAN", "program": "dft", "energy_above_hull_meV_per_atom": 119, "magnetic_order": "none"}, "notes_on_the_results": {"notes": ["At Cu1, a coarser mesh of k-points changes the gradient by 21%.", "By Löwdin's projections, Cu1's d orbitals hold 9.73 electrons, and dxy + dx²−y² − (dxz + dyz)/2 − dz² is +0.04, with z along the axis of Vzz; Cu2's d orbitals hold 9.67 electrons, and dxy + dx²−y² − (dxz + dyz)/2 − dz² is −0.05, with z along the axis of Vzz. These counts move charge from anions to cations, so they compare only between sites with like neighbours, and to about 0.03 electron. A positive imbalance makes Vzz more positive, but uneven p orbitals, which aren't counted, often outweigh it.", "At Sn, S1, S2 and S3, a coarser mesh of k-points may change the gradient by up to a quarter, or by 0.04 × 10²¹ V/m² where it is small."]}, "run_times": {"this_property": ["r²SCAN single point with electric field gradients (11 atoms, 1,323 k-points): 21 s on 16 vCPUs (Intel Xeon).", "r²SCAN single point with electric field gradients (11 atoms, 484 k-points): 15 s on 4 vCPUs (AMD EPYC).", "r²SCAN single point (11 atoms, 484 k-points): 19 s on 4 vCPUs (AMD EPYC).", "Together these used 7.9 vCPU-minutes."]}}